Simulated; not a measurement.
{"formula": "BiSb3Te6", "space_group": "R3m", "property": "band gap under pressure", "method": {"name": "r²SCAN+rVV10, from cells of slightly less and more volume with the shape and atoms relaxed, at 0 K", "program": "dft", "known_error": "In our tests of r²SCAN on nine mostly stiff crystals without moments, the gap's dE/d ln V was on average 1.0 eV from the measured one and its dE/dP 7 meV per GPa, though a soft crystal's error per GPa can be many times that."}, "notes": ["Its molecules, chains or layers are only weakly bound to one another, so the modulus, and any slope per GPa, is rough.", "The remaining notes are on the crystal's structure and ground state.", "The ground state's two gaps alone don't show whether spin–orbit coupling has inverted the bands.", "Without spin–orbit coupling, the gap in r²SCAN+rVV10 of a compound of Pb, Bi or Po can be far wider than the real one, as it is in PbTe and Bi₂Te₃.", "With spin–orbit coupling a gap in r²SCAN+rVV10 is usually too narrow, unless the bands are inverted, so it needn't be nearer the real one than the gap without."], "caution": "Some of these results are doubtful; see the notes after them.", "values": {"gap_slope_with_pressure_meV_per_GPa": -142, "gap_slope_with_log_volume_eV": 3.96, "least_direct_gap_slope_with_log_volume_eV": 3.96, "hydrostatic_bulk_modulus_GPa": 27.9}, "measured": ["Measured on Bi0.5Sb1.5Te3 (alloy, R-3m): bulk modulus 43.7 GPa (initial sample before powdering, 4 mass% excess Te, ultrasonic)."], "structure": {"cell": {"a": 4.309, "c": 62.289}, "sites": [["Bi", "3a", 0, 0, 0], ["Sb", "3a", 0, 0, 0.1035], ["Sb", "3a", 0, 0, 0.5], ["Sb", "3a", 0, 0, 0.6017], ["Te", "3a", 0, 0, 0.1937], ["Te", "3a", 0, 0, 0.2999], ["Te", "3a", 0, 0, 0.4098], ["Te", "3a", 0, 0, 0.6949], ["Te", "3a", 0, 0, 0.8017], ["Te", "3a", 0, 0, 0.9081]], "relaxed_in": "r²SCAN+rVV10", "starting_structure": "a calculated one from the Materials Project"}, "ground_state": {"method": "r²SCAN+rVV10", "program": "dft", "energy_above_hull_meV_per_atom": 0, "band_gap_eV": 0.39, "band_gap_with_spin_orbit_eV": 0.07, "magnetic_order": "none"}, "notes_on_the_results": {"notes": ["With 1% less and more volume (steps of 0.01 in ln V), and the shape and atoms relaxed, the pressure changes by +0.30 and −0.26 GPa, which is a bulk modulus of 27.9 GPa. Each 1% of volume changes a by 0.16% and c by 0.68%.", "The r²SCAN+rVV10 gap changes by −39 meV when squeezed and by +40 meV when stretched, so dE/d ln V is 3.96 eV and dE/dP is −142.0 meV per GPa.", "The gap stays direct, so the least direct gap has nearly the same slope.", "Spin–orbit coupling more than halves the gap in r²SCAN+rVV10, so these values, which leave it out, may be far off."]}, "run_times": {"this_property": ["r²SCAN+rVV10 relaxation in a fixed cell, 5 runs (10 atoms, 169 k-points): from 29 s (1 step) to 1.9 min (3 steps) on 16 vCPUs, summing to 6.1 min.", "r²SCAN+rVV10 single point with band energies, 3 runs (10 atoms, 100 k-points, bands at 15 k-points): 43 to 50 s each on 4 vCPUs (AMD EPYC), summing to 2.3 min.", "Together these used 1.8 vCPU-hours."]}}